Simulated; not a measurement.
{"formula": "VFe14Ge", "space_group": "Cmmm", "property": "relaxed structure and formation energy", "method": {"name": "r²SCAN", "program": "dft", "known_error": "On magnetic metals in our tests, it missed measured formation enthalpies by 0.08 eV per atom and volumes by 2% on average. Its competing phases and elements may have used any of our builds. Put on one zero, their energies agreed within 0.13 meV per atom in nine of ten, but about one magnetic run in fifty ended in another state."}, "notes": ["A learned potential took the relaxation's first steps, and DFT finished it. No distortion of lower symmetry was looked for, except any that an order of spins or orbitals brings, so the crystal may be unstable against one.", "The hull is built from a list of measured and predicted phases of these elements, in the same method. Most of those were relaxed by a learned potential and then loosely by DFT, which in a few left the potential's cell as it was.", "In our tests the cohesive energies of 22 transition metals missed by 0.4 eV per atom on average, and a compound carries its elements' errors in proportion.", "The states at the Fermi level are averaged over about 0.1 eV.", "A label such as Fe1 counts that element's sites, in the structure's order.", "The formation energy is relative to bcc V, ferromagnetic bcc Fe and diamond Ge.", "Our list of phases has no other structure of this formula, so none was compared.", "r²SCAN puts the magnetic metals Cr, Fe and Co too low in energy beside many of their compounds, so one that has been made can seem unstable, most of all where that element is among its competing phases. In our tests, the formation energies of CoSb, Co₂P, Zr₂Co, HfCo₂, FeGe, FeSi and Cr₃Si lay about 0.1 to 0.2 eV per atom above measured ones, but those of Pt's alloys with Cr or Fe (CrPt₃, FePt, FePt₃ and Fe₃Pt) lay about as far below.", "r²SCAN can give a metal moments that are too large, or that the real one lacks, and can choose the wrong order."], "structure": {"cell": {"a": 5.797, "b": 8.104, "c": 8.113}, "sites": [["V", "2a", 0, 0, 0], ["Fe", "2c", 0.5, 0, 0.5], ["Fe", "2d", 0, 0, 0.5], ["Fe", "4e", 0.25, 0.25, 0], ["Fe", "4f", 0.25, 0.25, 0.5], ["Fe", "8n", 0, 0.2523, 0.2496], ["Fe", "8o", 0.2465, 0, 0.2546], ["Ge", "2b", 0.5, 0, 0]], "relaxed_in": "r²SCAN", "before_relaxation": {"source": "a calculated one from the Alexandria database", "space_group": "Cmmm", "cell": {"a": 5.735, "b": 8.053, "c": 8.058}, "sites": [["V", "2a", 0, 0, 0], ["Fe", "2c", 0.5, 0, 0.5], ["Fe", "2d", 0, 0, 0.5], ["Fe", "4e", 0.25, 0.25, 0], ["Fe", "4f", 0.25, 0.25, 0.5], ["Fe", "8n", 0, 0.2512, 0.2509], ["Fe", "8o", 0.2477, 0, 0.253], ["Ge", "2b", 0.5, 0, 0]]}}, "values": {"formation_energy_eV_per_atom": -0.054, "energy_above_hull_meV_per_atom": 15, "cohesive_energy_eV_per_atom": 4.67, "band_gap_eV": 0.0, "states_at_fermi_level_per_eV_per_atom": 0.56, "unenhanced_sommerfeld_coefficient_mJ_per_K2_per_mol_of_atoms": 1.31, "density_g_per_cm3": 7.89, "volume_Å3_per_atom": 11.91, "magnetic_order": "ferrimagnetic", "kind_of_order_is_decided_in_this_method": true, "net_moment_μB_per_formula_unit": 33.85, "dimensions_of_bonding": 3, "is_polar": false, "nearest_neighbours_Å": {"Fe–Fe": 2.45, "Fe–Ge": 2.49, "V–Fe": 2.49}, "neighbours": {"V": "12 Fe (4 at 2.49, 4 at 2.51 and 4 at 2.88 Å) and 2 Ge at 2.90 Å", "Fe1, Fe2 and Fe4": "14 Fe (8 at 2.45 to 2.50 and 6 at 2.84 to 2.90 Å)", "Fe3": "10 Fe (4 at 2.49, 4 at 2.89 and 2 at 2.90 Å), 2 V at 2.49 Å and 2 Ge at 2.49 Å", "Fe5": "12 Fe (8 at 2.49 to 2.50 and 4 at 2.86 to 2.90 Å), 1 Ge at 2.85 Å and 1 V at 2.88 Å", "Fe6": "12 Fe (6 at 2.45 to 2.49 and 6 at 2.84 to 2.94 Å), 1 V at 2.51 Å and 1 Ge at 2.53 Å", "Ge": "12 Fe (4 at 2.49, 4 at 2.53 and 4 at 2.85 Å) and 2 V at 2.90 Å"}, "lowest_mixture_of_other_formulas": [{"formula": "Fe9Ge", "space_group": "C2/m", "share_of_atoms": 0.565, "formation_energy_eV_per_atom": -0.05, "structure_is_by_analogy": true}, {"formula": "VFe7", "space_group": "I4/mmm", "share_of_atoms": 0.419, "formation_energy_eV_per_atom": -0.08, "structure_is_from": "our own calculations"}, {"formula": "V5Ge3", "space_group": "I4/mcm", "share_of_atoms": 0.016, "formation_energy_eV_per_atom": -0.422, "structure_is_from": "the Materials Project"}], "energy_above_that_mixture_meV_per_atom": 15}, "notes_on_the_results": {"notes": ["The relaxed crystal is itself among the listed phases, one from Alexandria."]}, "run_times": {"relaxation_and_ground_state": ["The learned potential PET-OMat, first guess at the structure, which DFT may not use (16 atoms): 9 s on 4 vCPUs (Intel Xeon).", "r²SCAN single point, 3 runs (16 atoms, spin-polarised): from 1.7 min (48 k-points) to 5.5 min (256 k-points, light settings) on 4 vCPUs (Intel Xeon), summing to 9.8 min.", "r²SCAN relaxation, 2 runs (16 atoms, 240 k-points, spin-polarised): 60 s (6 steps) and 88 s (7 steps) on 4 vCPUs.", "r²SCAN single point, 52 runs (16 atoms): from 22 s to 5.2 min (both of those: 256 k-points, spin-polarised, light settings) on 4 vCPUs, summing to 82 min.", "r²SCAN single point, 31 runs (16 atoms, 256 k-points, spin-polarised, light settings): 9 s to 1.7 min each on 16 vCPUs, summing to 14 min.", "r²SCAN single point, 6 runs (16 atoms, spin-polarised): from 4 s to 5 s (both of those: 256 k-points, light settings) on one H100 GPU, summing to 25 s.", "r²SCAN single point with band energies (16 atoms, 1,024 k-points, bands at 193 k-points, spin-polarised): 5 s on one H100 GPU.", "Together these used 10 vCPU-hours and 30 s of an H100."]}}